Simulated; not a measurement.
{"formula": "Sr6N3HCl2", "space_group": "P-3m1", "property": "orbital make-up of the electronic states", "method": {"name": "r²SCAN, with Löwdin's projections of the states", "program": "our DFT code", "known_error": "In our tests on 61 crystals, our DFT code and VASP agreed within 0.05 eV on a centre and 1 point on a share nine times in ten, but another choice of orbitals often changes a share by 10 to 60% of itself, and typically moves a centre by 0.1 eV, or by 0.3 for an early metal's d and 0.7 for a metal's p."}, "notes": ["Our DFT code projects the states on free atoms' orbitals, made orthogonal by Löwdin's method, and our own script averages over energy, so counts and shares are approximate.", "A shell's centre is the mean energy of the middle 80% of its filled states, over all its element's atoms, and its marks are the means around their 10% and 90% points. Its count includes its share of the bonds, so a formally empty shell has one too.", "What a shell has below the lowest energy that is counted, as in the 2s bands of N, O and F, is left out, so its count can be short.", "Energies are from the valence-band top, and states are counted down to −12 eV. A shell may have gaps between its marks, so its centre is a mean and needn't be a level. Weight in a distant band can pull a mark far out, and the centre too.", "The shares of the highest filled and the lowest empty state are means over any states that are degenerate with them. Those within 0.3 eV can differ, since a flatter band nearby can outweigh that state.", "The rest of the states lies in shells that aren't named, such as most elements' outer s, or in no orbital, as between the atoms. Most metals' empty p shells aren't projected on, so their neighbours' counts and shares take in part of that weight.", "The empty d shell of Sr is projected on for the shares, and not for the counts.", "The d shell of Sr is wide enough to take in part of the neighbours' states, so its weight in the filled states can be too high.", "The remaining notes are on the crystal's structure and ground state.", "The gap in r²SCAN is typically 20 to 30% too narrow, by our tests."], "structure": {"cell": {"a": 3.863, "c": 20.376}, "sites": [["Sr", "2c", 0, 0, 0.2806], ["Sr", "2d", "1/3", "2/3", 0.0661], ["Sr", "2d", "1/3", "2/3", 0.5873], ["N", "1a", 0, 0, 0], ["N", "2d", "1/3", "2/3", 0.3464], ["H", "1b", 0, 0, 0.5], ["Cl", "2d", "1/3", "2/3", 0.8267]], "relaxed_in": "r²SCAN", "starting_structure": "a calculated one, made by putting other elements into a structure from the Materials Project or the Crystallography Open Database and relaxing it with the learned potential PET-OMat"}, "values": {"filled_shells": {"N 2p": {"electrons_per_atom": 4.9, "centre_eV": -0.32, "lower_mark_eV": -0.8, "upper_mark_eV": 0.0}, "H 1s": {"electrons_per_atom": 1.6, "centre_eV": -3.02, "lower_mark_eV": -3.5, "upper_mark_eV": -2.1}, "Cl 3p": {"electrons_per_atom": 5.8, "centre_eV": -4.87, "lower_mark_eV": -5.4, "upper_mark_eV": -4.3}}, "shares_within_0.3_eV_of_the_valence_band_top_percent": {"N 2p": 75, "Sr 4d": 20, "the rest": 4}, "shares_within_0.3_eV_of_the_conduction_band_bottom_percent": {"Sr 4d": 84, "N 2p": 4, "the rest": 12}, "shares_of_the_highest_filled_state_percent": {"N 2p": 76, "Sr 4d": 20, "Cl 3p": 1, "the rest": 3}, "shares_of_the_lowest_empty_state_percent": {"Sr 4d": 86, "N 2p": 2, "the rest": 12}}, "ground_state": {"method": "r²SCAN", "program": "our DFT code", "energy_above_hull_meV_per_atom": 1, "magnetic_order": "none"}, "run_times": {"this_property": ["Our DFT code, r²SCAN single point with density of states, 2 runs (12 atoms, 192 k-points, 867-point k-mesh for the density of states): 15 to 26 s each on 16 vCPUs (Intel Xeon).", "Of these, the runs added for the analysis of the shells (methods run: r²SCAN) used 4.0 vCPU-minutes.", "Of these, the runs added for the analysis of the band edges (methods run: r²SCAN) used 6.9 vCPU-minutes.", "A calculation may also rest on runs that weren't added for it."]}}